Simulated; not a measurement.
{"formula": "LaCuMg2Se4", "space_group": "Cmcm", "property": "band gap", "method": {"name": "HSE06, without phonons or spin–orbit coupling, but for the values that name the coupling", "program": "dft", "known_error": "In our tests on 80 compounds of Cu or Ag, HSE06 missed the measured gap by 0.35 eV on average, and was usually too narrow."}, "notes": ["Coordinates of k are in the reciprocal axes of the conventional cell."], "structure": {"cell": {"a": 4.01, "b": 13.065, "c": 13.51}, "sites": [["La", "4c", 0, 0.1211, 0.25], ["Cu", "4c", 0, 0.8487, 0.25], ["Mg", "8f", 0, 0.3742, 0.0583], ["Se", "4a", 0, 0, 0], ["Se", "4c", 0, 0.4494, 0.25], ["Se", "8f", 0, 0.2722, 0.6137]], "relaxed_in": "r²SCAN", "starting_structure": "a calculated one from the Alexandria database"}, "values": {"band_gap_eV": 1.7, "gap_type": "indirect", "valence_top_at": "Γ", "conduction_bottom_at": "zone-boundary point k = (0, 1, 0)", "least_direct_gap_eV": 2.19, "least_direct_gap_at": "zone-boundary point k = (0, 1, 0)", "band_gap_with_spin_orbit_eV": 1.63}, "ground_state": {"method": "r²SCAN", "program": "dft", "energy_above_hull_meV_per_atom": 48, "band_gap_eV": 1.31, "magnetic_order": "none"}, "notes_on_the_results": {"notes": ["The gap with spin–orbit coupling is HSE06's, less the 0.07 eV that the coupling takes from the gap in r²SCAN on this structure."]}, "run_times": {"this_property": ["HSE06 single point with band energies (16 atoms, 40 k-points, bands at 2 k-points): 41 s on 16 vCPUs (AMD EPYC).", "r²SCAN+SOC single point with band energies (16 atoms, 24 k-points, with a search for the band edges over many further k-points): 23 s on 16 vCPUs (AMD EPYC).", "Together these used 17 vCPU-minutes.", "Of these, the runs added for a study of the band edges with spin–orbit coupling (methods run: r²SCAN+SOC) used 6.1 vCPU-minutes.", "A calculation may also rest on runs that weren't added for it."]}}